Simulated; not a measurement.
{"formula": "La6CuIn5", "space_group": "Cmmm", "property": "relaxed structure and formation energy", "method": {"name": "r²SCAN", "program": "dft", "known_error": "On alloys and other crystals with few anions or none in our tests, it missed measured formation enthalpies by 0.05 eV per atom and volumes by 1.5% on average. Its competing phases and elements may have used any of our builds. Put on one zero, their energies agreed within 0.13 meV per atom in nine of ten, but about one magnetic run in fifty ended in another state."}, "notes": ["A learned potential took the relaxation's first steps, and DFT finished it. No distortion of lower symmetry was looked for, except any that an order of spins or orbitals brings, so the crystal may be unstable against one.", "The hull is built from a list of measured and predicted phases of these elements, in the same method. Most of those were relaxed by a learned potential and then loosely by DFT, which in a few left the potential's cell as it was.", "In our tests the cohesive energies of 22 transition metals missed by 0.4 eV per atom on average, and a compound carries its elements' errors in proportion.", "The states at the Fermi level are averaged over about 0.1 eV.", "A label such as La1 counts that element's sites, in the structure's order.", "The formation energy is relative to double hcp La, fcc Cu and tetragonal In.", "Our list of phases has no other structure of this formula, so none was compared."], "values": {"formation_energy_eV_per_atom": -0.525, "energy_above_hull_meV_per_atom": 58, "cohesive_energy_eV_per_atom": 3.81, "band_gap_eV": 0.0, "states_at_fermi_level_per_eV_per_atom": 0.86, "unenhanced_sommerfeld_coefficient_mJ_per_K2_per_mol_of_atoms": 2.02, "density_g_per_cm3": 6.75, "volume_Å3_per_atom": 30.15, "magnetic_order": "none", "dimensions_of_bonding": 3, "is_polar": false, "nearest_neighbours_Å": {"La–Cu": 3.28, "La–In": 3.35}, "neighbours": {"La1": "2 Cu at 3.34 Å, 6 In (2 at 3.36, 2 at 3.45 and 2 at 3.49 Å) and 5 La (1 at 3.74 and 4 at 3.85 Å)", "La2": "1 Cu at 3.28 Å, 7 In at 3.35 to 3.48 Å and 3 La (1 at 3.81 and 2 at 3.85 Å)", "Cu": "8 La (4 at 3.28 and 4 at 3.34 Å) [cube]", "In1": "8 La (4 at 3.35 and 4 at 3.45 Å)", "In2": "8 La (6 at 3.36 and 2 at 3.43 Å)", "In3": "8 La (4 at 3.43, 2 at 3.48 and 2 at 3.49 Å)"}, "shortest_distances_of_other_pairs_Å": {"In–In": 3.85, "Cu–In": 3.93}, "lowest_mixture_of_other_formulas": [{"formula": "LaIn", "space_group": "I4/mmm", "share_of_atoms": 0.708, "formation_energy_eV_per_atom": -0.66, "structure_is_from": "our own calculations"}, {"formula": "La5In3", "space_group": "I4/mcm", "share_of_atoms": 0.167, "formation_energy_eV_per_atom": -0.547, "structure_is_by_analogy": true}, {"formula": "LaCu2", "space_group": "P6/mmm", "share_of_atoms": 0.125, "formation_energy_eV_per_atom": -0.195, "structure_is_from": "the Materials Project"}], "energy_above_that_mixture_meV_per_atom": 58}, "structure": {"cell": {"a": 5.537, "b": 16.631, "c": 7.859}, "sites": [["La", "4k", 0, 0, 0.238], ["La", "8n", 0, 0.3396, 0.2427], ["Cu", "2b", 0.5, 0, 0], ["In", "2c", 0.5, 0, 0.5], ["In", "4i", 0, 0.1678, 0], ["In", "4j", 0, 0.1695, 0.5]], "relaxed_in": "r²SCAN", "before_relaxation": {"source": "a calculated one from the Alexandria database", "space_group": "Cmmm", "cell": {"a": 5.534, "b": 16.611, "c": 7.888}, "sites": [["La", "4k", 0, 0, 0.2378], ["La", "8n", 0, 0.3396, 0.243], ["Cu", "2b", 0.5, 0, 0], ["In", "2c", 0.5, 0, 0.5], ["In", "4i", 0, 0.1687, 0], ["In", "4j", 0, 0.1694, 0.5]]}}, "notes_on_the_results": {"notes": ["The relaxed crystal is itself among the listed phases, one from Alexandria.", "No lower state came from starting with parallel or opposed spins."]}, "run_times": {"relaxation_and_ground_state": ["The learned potential PET-MAD, first guess at the structure, which DFT may not use (12 atoms): 16 s on 4 vCPUs (Intel Xeon).", "r²SCAN single point, 3 runs (12 atoms): from 16 s (144 k-points, light settings) to 26 s (24 k-points, spin-polarised) on 4 vCPUs (AMD EPYC), summing to 62 s.", "r²SCAN single point, 9 runs: from 13 s (12 atoms, 300 k-points) to 44 s (24 atoms, 80 k-points, spin-polarised, light settings) on 16 vCPUs (AMD EPYC), summing to 3.7 min.", "r²SCAN relaxation (12 atoms, 120 k-points, 5 steps): 18 s on 16 vCPUs (AMD EPYC).", "r²SCAN single point with band energies (12 atoms, 144 k-points, bands at 124 k-points): 20 s on 16 vCPUs (AMD EPYC).", "Together these used 74 vCPU-minutes."]}}